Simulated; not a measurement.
{"formula": "Pd5InP", "space_group": "P4/mmm", "property": "surface energy and work function", "of": {"face": "(1 0 0)", "terminations": ["Pd3P, with Pd2In at 1.97 Å beneath it as cut", "Pd2In, with Pd3P at 1.97 Å beneath it as cut"]}, "method": {"name": "r²SCAN on a slab", "program": "dft", "known_error": "In our r²SCAN tests, work functions were 0.2 eV too low on average and up to 0.7 (37 faces of 16 crystals), and five elements' mean surface energies within 21% of measurement; compounds' are untested."}, "notes": ["The surface stress is rough: in our test on one face of a metal, it went from 0.8 to 1.9 N/m with the mesh and the thickness.", "The cut breaks 21.8 Pd–Pd (2.79 to 2.87 Å), 14.6 Pd–In (2.79 to 2.87 Å) and 7.3 Pd–P (2.42 Å) bonds per nm², for the two new faces together.", "The slab's two sides differ, so its energy and stress are their means, and any pair of numbers is in the order of the terminations.", "The slab is bare and stoichiometric. A learned potential (PET-OMat) chose its cut and starting positions, from which r²SCAN relaxed it, with its middle held. A reconstruction may have been missed, and no other thickness was tried."], "structure": {"cell": {"a": 3.948, "c": 6.962}, "sites": [["Pd", "1a", 0, 0, 0], ["Pd", "4i", 0, 0.5, 0.2988], ["In", "1c", 0.5, 0.5, 0], ["P", "1b", 0, 0, 0.5]], "relaxed_in": "r²SCAN", "starting_structure": "a calculated one from the Materials Project", "slab": {"atoms": 28, "thickness_A": 15.8, "surface_cell": {"a": 3.95, "b": 6.96, "gamma": 90.0}}}, "values": {"mean_surface_energy_J_per_m2": 1.48, "work_function_eV": [4.94, 4.25], "mean_tensile_surface_stress_averaged_over_directions_N_per_m": 1.7, "outer_atoms_move_out_from_slab_middle_A": [{"Pd": -0.04, "P": -0.04}, {"Pd": -0.07, "In": 0.0}]}, "ground_state": {"method": "r²SCAN", "program": "dft", "energy_above_hull_meV_per_atom": 0, "magnetic_order": "none"}, "notes_on_the_results": {"notes": ["Another cut of this face gives 1.5 J/m²."]}, "run_times": {"this_property": ["The learned potential PET-OMat, first guess at the structure, which DFT may not use (7 atoms): 9 s on 4 vCPUs (AMD EPYC).", "The learned potential PET-OMat, screening and relaxations of candidate slabs, 3 runs (at most 112 atoms): from 34 s (1 face) to 3.4 min (13 faces) on 16 vCPUs (AMD EPYC), summing to 4.7 min.", "r²SCAN relaxation in a fixed cell, 4 runs (cell with vacuum): from 39 s (28 atoms, 49 k-points, 5 steps) to 2.0 min (56 atoms, 30 k-points, 4 steps) on 16 vCPUs (Intel Xeon), summing to 4.8 min.", "r²SCAN single point, 6 runs: from 15 s (28 atoms, 100 k-points, cell with vacuum) to 1.9 min (56 atoms, 56 k-points, cell with vacuum) on 16 vCPUs, summing to 5.8 min.", "r²SCAN single point, 2 runs (7 atoms): 66 s (1,904 k-points) and 1.7 min (2,100 k-points) on 4 vCPUs (Intel Xeon).", "Together these used 4.3 vCPU-hours.", "These runs were for 4 cuts of its faces together."]}}